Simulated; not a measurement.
{"formula": "NdAg2Si2", "space_group": "I4/mmm", "property": "electron–phonon coupling and superconductivity", "method": {"name": "Harmonic phonons and their coupling to the electrons by linear response in r²SCAN, without spin–orbit coupling, and then the isotropic Eliashberg equations, with an assumed μ* of 0.13, the conventional value (arXiv:cond-mat/9604124), which we take at the phonons' root mean square energy", "program": "our DFT code", "known_error": "In our tests on 39 superconductors it gave 0.3 to 5.5 times the measured transition temperature, and typically 1.3 times, on 20 its λ was typically 1.5 times the value inferred from experiment, and a few metals that hardly superconduct, or don't, got transitions of up to 12 K, but no crystal in those tests has 4f moments."}, "notes": ["The mesh of phonons stands for a supercell 12 Å wide. The electrons' smearing of 0.4 eV, with which the phonons were calculated, can hide a weak charge-density wave. For the sums over the Fermi surface, the phonons and their coupling were interpolated onto a much denser mesh.", "The 4f moments of Nd, which would break the pairs and could remove any transition, are left out.", "A transition temperature of zero means that none was found down to 0.1 K.", "The remaining notes are on the crystal's structure and ground state.", "Nd is calculated as trivalent, with its 4f electrons held in the core, so their moment and levels are left out. Its PAW file is pslibrary's, regenerated with an added f projector that was set by agreement with VASP."], "structure": {"cell": {"a": 4.233, "c": 10.663}, "sites": [["Nd", "2a", 0, 0, 0], ["Ag", "4d", 0, 0.5, 0.25], ["Si", "4e", 0, 0, 0.391]], "relaxed_in": "r²SCAN", "starting_structure": "a measured one from the Crystallography Open Database"}, "values": {"electron_phonon_coupling_lambda": 0.22, "lambda_by_the_element_that_moves": {"Nd": 0.05, "Ag": 0.08, "Si": 0.08}, "three_lowest_branches_share_of_lambda_percent": 18, "most_strongly_coupled_share_of_the_zone_that_gives_half_of_lambda_percent": 39, "superconducting_temperature_without_4f_moments_K": 0.0, "superconducting_temperature_at_other_mu_star_without_4f_moments_K": {"0.10": 0, "0.16": 0}, "superconducting_temperature_anisotropic_without_4f_moments_K": 0.0, "sommerfeld_coefficient_with_phonon_enhancement_mJ_per_K2_per_mol_of_formula_units": 3.0, "states_of_both_spins_at_fermi_level_per_eV_per_atom": 0.21, "plasma_energy_eV": 4.4, "root_mean_square_fermi_speed_1e6_m_per_s": 0.82, "coupling_weighted_logarithmic_mean_phonon_energy_meV": 18, "coupling_weighted_root_mean_square_phonon_energy_meV": 24, "lambda_times_mean_square_phonon_energy_meV2": 120, "phonon_energy_below_which_half_of_lambda_lies_meV": 14, "highest_phonon_energy_meV": 56}, "ground_state": {"method": "r²SCAN", "program": "our DFT code", "energy_above_hull_meV_per_atom": 0, "magnetic_order_without_4f_moments": "none"}, "notes_on_the_results": {"notes": ["With an eighth of the points on the mesh for the Fermi surface, λ comes out within 1%. The full mesh's density of states is within 3% of the converged one. The phonons' own mesh wasn't refined. At q = (0.5, 0, 0.5) in the reciprocal axes of the cell that is given, where a distortion would double the primitive cell, the phonons are merely interpolated, so an instability there could be missed."]}, "run_times": {"this_property": ["Our DFT code, r²SCAN single point, 2 runs (5 atoms): 7 s (128 k-points) and 17 s (864 k-points) on 4 vCPUs (AMD EPYC).", "Our DFT code, r²SCAN relaxation (5 atoms, 400 k-points, 5 steps): 16 s on 4 vCPUs (AMD EPYC).", "Our DFT code, r²SCAN DFPT electron–phonon coupling with its ground state, Boltzmann resistivity and Eliashberg equations (5 atoms, 432 k-points, 16-point q-mesh, 8,192-point fine k- and q-mesh): 56 min on 16 vCPUs (Intel Xeon).", "Together these used 15 vCPU-hours."]}}